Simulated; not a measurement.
{"formula": "C15H8BrNS2", "space_group": "P-1", "property": "band gap", "method": {"name": "HSE06, without phonons or spin–orbit coupling, but for the values that name the coupling", "program": "dft", "known_error": ""}, "notes": ["Coordinates of k are in the reciprocal axes of the conventional cell."], "values": {"band_gap_eV": 2.84, "gap_type": "direct", "valence_top_at": "zone-boundary point k = (0.5, 0, −0.5)", "conduction_bottom_at": "zone-boundary point k = (0.5, 0, −0.5)", "least_direct_gap_eV": 2.84, "band_gap_with_spin_orbit_eV": 2.84}, "structure": {"cell": {"a": 6.865, "b": 6.936, "c": 13.515, "alpha": 88.35, "beta": 89.91, "gamma": 79.36}, "sites": [["C", "2i", 0.0044, 0.2562, 0.1798], ["C", "2i", 0.019, 0.2482, 0.5662], ["C", "2i", 0.0281, 0.7424, 0.004], ["C", "2i", 0.0551, 0.2366, 0.6671], ["C", "2i", 0.0893, 0.2217, 0.0862], ["C", "2i", 0.1041, 0.7196, 0.2677], ["C", "2i", 0.1056, 0.7196, 0.1619], ["C", "2i", 0.1205, 0.2253, 0.2646], ["C", "2i", 0.1746, 0.6971, 0.4707], ["C", "2i", 0.2936, 0.152, 0.0795], ["C", "2i", 0.2954, 0.6628, 0.1243], ["C", "2i", 0.2982, 0.6645, 0.306], ["C", "2i", 0.3227, 0.1573, 0.2555], ["C", "2i", 0.3349, 0.6539, 0.4073], ["C", "2i", 0.4109, 0.1187, 0.1638], ["H", "2i", 0.0549, 0.2553, 0.3366], ["H", "2i", 0.1419, 0.2142, 0.5152], ["H", "2i", 0.1534, 0.6891, 0.8128], ["H", "2i", 0.204, 0.1929, 0.6964], ["H", "2i", 0.2006, 0.6885, 0.5499], ["H", "2i", 0.3588, 0.1262, 0.007], ["H", "2i", 0.4311, 0.9357, 0.8417], ["H", "2i", 0.4849, 0.6144, 0.4359], ["N", "2i", 0.0423, 0.2365, 0.9063], ["S", "2i", 0.288, 0.6645, 0.9983], ["S", "2i", 0.478, 0.6139, 0.2132], ["Br", "2i", 0.4842, 0.1231, 0.3708]], "relaxed_in": "r²SCAN+rVV10", "starting_structure": "a measured one from the Crystallography Open Database"}, "ground_state": {"method": "r²SCAN+rVV10", "program": "dft", "energy_above_hull_meV_per_atom": 254, "band_gap_eV": 2.23, "magnetic_order": "none"}, "notes_on_the_results": {"notes": ["The valence bands are as high at a point near k = (0.28, 0, −0.42), to within 0.01 eV.", "Spin–orbit coupling doesn't change the gap in r²SCAN on this structure, and so is taken not to change HSE06's."]}, "run_times": {"this_property": ["HSE06 single point with band energies (54 atoms, 18 k-points, bands at 7 k-points): 37 s on 32 vCPUs (Intel Xeon).", "r²SCAN single point, 2 runs (54 atoms): 24 s (18 k-points) and 26 s (72 k-points) on 16 vCPUs (Intel Xeon).", "r²SCAN single point with band energies, 3 runs (54 atoms, 18 k-points): from 13 s (bands at 15 k-points) to 30 s (bands at 69 k-points) on 16 vCPUs (Intel Xeon), summing to 71 s.", "r²SCAN+SOC single point with band energies (54 atoms, 18 k-points, with a search for the band edges over many further k-points): 47 s on 16 vCPUs (Intel Xeon).", "Together these used 65 vCPU-minutes.", "Of these, the runs added for a study of the band edges with spin–orbit coupling (methods run: r²SCAN, r²SCAN+SOC) used 45 vCPU-minutes.", "A calculation may also rest on runs that weren't added for it."]}}